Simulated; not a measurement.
{"formula": "K2PtP2", "space_group": "Cmcm", "property": "spin–orbit splittings at the band edges", "method": {"name": "r²SCAN with spin–orbit coupling", "program": "dft", "known_error": "In our tests on 11 semiconductors with no atom heavier than tellurium, r²SCAN's split-off energies were typically 5% under the measured ones (in Carrier and Wei, arXiv:cond-mat/0403409), while its gaps are usually too narrow, and its spin splittings have had only one test against measurement (Sakano et al., arXiv:1205.3005)."}, "notes": ["The bands, and so the gap, were made self-consistent with spin–orbit coupling, with no atom moved.", "The crystal has an inversion, which with time reversal keeps every level twofold, so no band's spins are split.", "Coordinates of k are in the reciprocal axes of the conventional cell."], "caution": "The crystal's structure or ground state is in some doubt; see the notes after the results.", "structure": {"cell": {"a": 6.221, "b": 13.932, "c": 5.935}, "sites": [["K", "4c", 0, 0.2088, 0.25], ["K", "4c", 0, 0.5784, 0.25], ["Pt", "4a", 0, 0, 0], ["P", "8g", 0.1755, 0.8891, 0.25]], "relaxed_in": "r²SCAN+rVV10", "starting_structure": "a calculated one, made by putting other elements into a structure from the Materials Project or the Crystallography Open Database and relaxing it with the learned potential PET-OMat"}, "values": {"r²SCAN_gap_without_the_coupling_eV": 0.64, "r²SCAN_gap_with_the_coupling_eV": 0.65, "valence_top_at": "near k = (0.25, 1, 0)", "conduction_bottom_at": "near k = (0.54, 0, 0.31)", "valence_spin_splitting_meV": 0, "valence_spin_splitting_coefficient_α_eV_Å": 0, "conduction_spin_splitting_meV": 0, "conduction_spin_splitting_coefficient_α_eV_Å": 0}, "ground_state": {"method": "r²SCAN+rVV10", "program": "dft", "energy_above_hull_meV_per_atom": 29, "magnetic_order": "none"}, "notes_on_the_results": {"notes": ["Without the coupling, neither edge is a threefold level that lies clear of the other bands, so no split-off energy is given.", "The remaining notes are on the crystal's structure and ground state.", "At its size, the gap in r²SCAN+rVV10 is typically 20 to 40% too narrow, by our tests, and can be under half the real one."]}, "run_times": {"this_property": ["r²SCAN single point, 2 runs (10 atoms): 5 s (36 k-points) and 8 s (160 k-points) on 4 vCPUs (AMD EPYC).", "r²SCAN single point with band energies (10 atoms, 96 k-points, bands at 106 k-points): 5 s on 16 vCPUs (AMD EPYC).", "r²SCAN single point with band energies, 2 runs (10 atoms, 96 k-points): 7 s (bands at 27 k-points) and 11 s (bands at 55 k-points) on 4 vCPUs (AMD EPYC).", "r²SCAN+SOC single point with band energies (10 atoms, 75 k-points, with a search for the band edges over many further k-points): 8 s on 16 vCPUs (AMD EPYC).", "Together these used 5.5 vCPU-minutes."]}}